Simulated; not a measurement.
{"formula": "Tl3Pu3TiS8", "space_group": "R-3m", "property": "effective masses", "method": {"name": "r²SCAN+rVV10 without spin–orbit coupling or phonons, as the bare bands' conductivity masses, averaged over each edge's carriers at 300 K", "program": "The DFT code and BoltzTraP2 26.3.1", "known_error": "We have no test on magnets or on f bands, whose masses depend strongly on the functional."}, "notes": ["A carrier's mass is the harmonic mean over directions.", "The distance to the next band is the least at one k-point, among the states within 0.1 eV of the edge.", "The moments are held in their order, which a real crystal may have lost at 300 K. Another order, even of nearly the same energy, can halve or double a heavy mass.", "Values are capped at 50 mₑ. A heavier mass is only rough, and the interpolation's noise can make it far too light.", "In reality an actinide's 5f bands are much changed by spin–orbit coupling and by correlation, which are left out, so the figures for any edge that is made of them are only a rough guide.", "The remaining notes are on the crystal's structure and ground state.", "A partly filled 5f shell has several states in r²SCAN, and a calculation can end in one that is up to 0.1 eV per atom above the lowest, with another gap and another ranking of the magnetic orders.", "r²SCAN puts the filled 5f levels of plutonium too high and the empty ones too low, so the real gap may be much wider than r²SCAN's.", "With spin–orbit coupling a gap in r²SCAN+rVV10 is usually too narrow, so it needn't be nearer the real one than the gap without.", "r²SCAN+rVV10 can choose the wrong magnetic order, or give one to a crystal that really has none."], "caution": "Some of these results are doubtful; see the notes after them.", "structure": {"cell": {"a": 7.928, "c": 22.257}, "sites": [["Tl", "9d", 0.5, 0, 0.5], ["Pu", "9e", 0.5, 0, 0], ["Ti", "3a", 0, 0, 0], ["S", "6c", 0, 0, 0.2649], ["S", "18h", 0.1504, 0.8496, 0.0628]], "relaxed_in": "r²SCAN+rVV10", "starting_structure": "a calculated one from the Alexandria database"}, "values": {"electron_mass_mₑ": 0.56, "electron_masses_by_direction_mₑ": {"in the ab plane": 0.38, "along c": 14}, "electron_density_of_states_mass_mₑ": 0.72, "effective_density_of_conduction_states_at_300_K_per_cm3": 1.5e+19, "distance_to_the_next_conduction_band_of_its_spin_eV": 0.23, "hole_mass_mₑ": 2.2, "hole_masses_by_direction_mₑ": {"in the ab plane": 1.5, "along c": "over 50"}, "hole_density_of_states_mass_mₑ": 2.4, "effective_density_of_valence_states_at_300_K_per_cm3": 9.5e+19, "distance_to_the_next_valence_band_of_its_spin_eV": 0.01}, "ground_state": {"method": "r²SCAN+rVV10", "program": "dft", "energy_above_hull_meV_per_atom": 41, "magnetic_order": "antiferromagnetic"}, "notes_on_the_results": {"notes": ["Spin–orbit coupling, which is left out, takes much of r²SCAN+rVV10's gap, so the real masses may be far from these, and even several times lighter.", "Holes: 1.46 mₑ in the ab plane and over 11000 along c, with a harmonic mean of 2.19. Their density-of-states mass, with all bands and valleys, is 2.42 mₑ. At the edge's own wavevector, the next band of its spin lies 0.06 eV lower. Among the states within 0.1 eV of the edge, that vertical distance falls to about 0.01 eV.", "The gap of these bands, 0.20 eV, is well under HSE06's, 1.34, so their edges may be other states than the real ones, or have other shapes.", "The magnetic cell is twice as large as the crystal's primitive cell. That folds the bands, so the next band can be the same one, brought from another wavevector.", "The remaining notes are on the crystal's structure and ground state.", "The ground state's moments on plutonium are the spins alone, without the orbital moments that spin–orbit coupling brings. The real moments on plutonium, and their order, may be quite different, or they may vanish."]}, "run_times": {"this_property": ["r²SCAN+rVV10 single point with band energies, 6 runs (30 atoms, 200 k-points, spin-polarised): from 2.2 min (bands at 47 k-points) to 16 min (bands at 320 k-points) on 16 vCPUs, summing to 39 min.", "BoltzTraP2, band interpolation and Boltzmann transport (30 atoms, 26 bands, 49 irreducible k-points): 7 s on 4 vCPUs (Intel Xeon).", "Together these used 10 vCPU-hours."]}}